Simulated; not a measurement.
{"formula": "Cu2AsPO7", "space_group": "Cm", "property": "effective masses", "method": {"name": "r²SCAN without spin–orbit coupling or phonons, as the bare bands' conductivity masses, averaged over each edge's carriers at 300 K", "program": "The DFT code and BoltzTraP2 26.3.1", "known_error": "We have no test on magnets or on bands as narrow as its electrons' and holes', whose masses depend strongly on the functional, and whose real carriers often hop as small polarons."}, "notes": ["A carrier's mass is the harmonic mean over directions.", "The distance to the next band is the least at one k-point, among the states within 0.1 eV of the edge.", "The moments are held in their order, which a real crystal may have lost at 300 K. Another order, even of nearly the same energy, can halve or double a heavy mass.", "Values are capped at 50 mₑ. A heavier mass is only rough, and the interpolation's noise can make it far too light.", "The remaining notes are on the crystal's structure and ground state.", "r²SCAN can choose the wrong magnetic order, or give one to a crystal that really has none."], "caution": "Some of these results are doubtful; see the notes after them.", "structure": {"cell": {"a": 7.025, "b": 8.171, "c": 4.745, "beta": 110.49}, "sites": [["Cu", "4b", 0, 0.1883, 0], ["As", "2a", 0.2862, 0, 0.6174], ["P", "2a", 0.6919, 0, 0.4362], ["O", "2a", 0.1159, 0, 0.2643], ["O", "2a", 0.5248, 0, 0.5888], ["O", "2a", 0.8909, 0, 0.7189], ["O", "4b", 0.1814, 0.3455, 0.2572], ["O", "4b", 0.2756, 0.169, 0.8086]], "relaxed_in": "r²SCAN", "starting_structure": "a calculated one from the Open Quantum Materials Database"}, "values": {"electron_mass_mₑ": 6.0, "electron_masses_by_direction_mₑ": {"along b": 3.3, "at 10° from the normal to the bc plane": 6.6, "at 10° from c": 22}, "electron_density_of_states_mass_mₑ": 8.2, "effective_density_of_conduction_states_at_300_K_per_cm3": 5.9e+20, "distance_to_the_next_conduction_band_of_its_spin_eV": 0.0, "hole_mass_mₑ": 5.8, "hole_masses_by_direction_mₑ": {"at 2° from a": 2.0, "at 2° from the normal to the ab plane": 49, "along b": "over 50"}, "hole_density_of_states_mass_mₑ": 11, "effective_density_of_valence_states_at_300_K_per_cm3": 9e+20, "distance_to_the_next_valence_band_of_its_spin_eV": 0.21}, "ground_state": {"method": "r²SCAN", "program": "dft", "energy_above_hull_meV_per_atom": 8, "magnetic_order": "antiferromagnetic"}, "notes_on_the_results": {"notes": ["Holes: 2.04 mₑ at 2° from a, 48.8 at 2° from the normal to the ab plane and 210 along b, with a harmonic mean of 5.82. Their density-of-states mass, with all bands and valleys, is 10.9 mₑ. At the edge's own wavevector, the next band of its spin lies 0.31 eV lower. Among the states within 0.1 eV of the edge, that vertical distance falls to about 0.21 eV.", "The gap of these bands, 1.46 eV, is well under HSE06's, 4.18, but HSE06 can overstate the gaps of such compounds, so either may be the nearer.", "The magnetic cell is twice as large as the crystal's primitive cell. That folds the bands, so the next band can be the same one, brought from another wavevector.", "The remaining notes are on the crystal's structure and ground state.", "The crystal's relaxation moved far from the starting structure.", "Without a U, the gap in r²SCAN of a compound with moments on an open d shell can be several times too narrow."]}, "run_times": {"this_property": ["r²SCAN single point with band energies, 6 runs (22 atoms, 162 k-points, spin-polarised): from 30 s (bands at 1 k-point) to 1.7 min (bands at 320 k-points) on 16 vCPUs (AMD EPYC), summing to 6.8 min.", "BoltzTraP2, band interpolation and Boltzmann transport (22 atoms, 12 bands, 424 irreducible k-points): 10 s on 4 vCPUs (AMD EPYC).", "Together these used 1.8 vCPU-hours."]}}